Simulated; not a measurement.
{"formula": "Ca3Fe2W2O12", "space_group": "Pm", "property": "piezoelectric response", "method": {"name": "r²SCAN+U (U = 2.5 eV on Fe and 3 eV on W), from the Berry phases and stresses of strained cells, the Born charges and the vibrations at Γ, at 0 K", "program": "dft", "known_error": "In our tests of r²SCAN on three crystals like wurtzite, d₃₃ was 2 to 20% from the measured one, and a soft crystal's coefficients, or those whose electrons' and atoms' parts largely cancel, can be much further off; none of those tests was on a magnet."}, "notes": ["The values leave out spin–orbit coupling.", "The remaining notes are on the crystal's structure and ground state.", "In our tests on oxides, the gap in r²SCAN with a U missed measured ones by 0.5 eV on average, and was about as often too wide as too narrow.", "r²SCAN+U can choose the wrong magnetic order, or give one to a crystal that really has none."], "caution": "Some of these results are doubtful; see the notes after them.", "values": {"largest_longitudinal_e_C_per_m2": null, "largest_longitudinal_d_pC_per_N": null, "largest_shear_d_pC_per_N": null, "size_of_hydrostatic_d_pC_per_N": null, "largest_longitudinal_g_mV_m_per_N": null, "largest_thickness_coupling_k2_percent": null, "largest_shear_thickness_coupling_k2_percent": null, "largest_clamped_film_e31f_C_per_m2": null, "largest_harvesting_figure_GPa": null, "e_C_per_m2": null, "d_pC_per_N": null}, "structure": {"cell": {"a": 5.443, "b": 5.454, "c": 7.653, "beta": 90.16}, "sites": [["Ca", "1a", 0, 0, 0], ["Ca", "1a", 0.0213, 0, 0.4993], ["Ca", "1b", 0.5023, 0.5, 0.5037], ["Fe", "1a", 0.512, 0, 0.2527], ["Fe", "1b", 0.0151, 0.5, 0.7502], ["W", "1a", 0.5166, 0, 0.7613], ["W", "1b", 0.0151, 0.5, 0.2412], ["O", "1a", 0.4263, 0, 0.9959], ["O", "1a", 0.5966, 0, 0.5086], ["O", "1b", 0.0936, 0.5, 0.0087], ["O", "1b", 0.9277, 0.5, 0.4971], ["O", "2c", 0.2618, 0.2554, 0.3051], ["O", "2c", 0.2706, 0.242, 0.7018], ["O", "2c", 0.7675, 0.2366, 0.7911], ["O", "2c", 0.7886, 0.2424, 0.2167]], "relaxed_in": "r²SCAN+U (U = 2.5 eV on Fe and 3 eV on W)", "starting_structure": "a calculated one from the Alexandria database"}, "ground_state": {"method": "r²SCAN+U", "program": "dft", "energy_above_hull_meV_per_atom": 70, "magnetic_order": "antiferromagnetic"}, "notes_on_the_results": {"notes": ["No reliable coefficients were found. A vibration at Γ is imaginary, at 107i cm⁻¹, so in r²SCAN+U the crystal would distort, unless zero-point motion or heat holds it. The response to a strain is given only at a minimum. That vibration's kinetic energy is 67% O and 32% Ca. Moving the atoms along the vibration at 107i cm⁻¹ would lower the space group to P1.", "The remaining notes are on the crystal's structure and ground state.", "Learned potentials relaxed some other structures of this formula and put them higher, and DFT didn't calculate them, so one may still be lower."]}, "run_times": {"this_property": ["r²SCAN+U finite-difference Γ-point phonons with their ground state (38 atoms, 32 k-points, spin-polarised): 29 min on 16 vCPUs (AMD EPYC).", "r²SCAN+U single point with Berry-phase polarisation, 69 runs (38 atoms, 54 k-points, spin-polarised): 25 to 96 s each on 16 vCPUs, summing to 48 min.", "HSE06 single point (38 atoms, 12 k-points, spin-polarised): 54 s on 16 vCPUs (AMD EPYC).", "HSE06 DFPT permittivity and Born charges with their ground state (38 atoms, 12 k-points, further k-points of its own for the field's response, spin-polarised): 18 min on 32 vCPUs (Intel Xeon).", "Together these used 30 vCPU-hours."]}}